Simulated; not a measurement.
{"formula": "C8H10N16O5", "space_group": "C2/c", "property": "refractive index and optical absorption", "method": {"name": "r²SCAN+rVV10 by independent particles, moved to HSE06's gap, without excitons, local fields, phonons or spin–orbit coupling", "program": "dft", "known_error": "In our tests on three crystals of molecules or rare-gas atoms the refractive index was 6 to 9% too high, partly because their relaxed cells are denser than the measured ones."}, "notes": ["Local fields, which are strong in a molecule or a molecular ion, would lower the index most along its bonds, and can halve the birefringence, though they hardly changed a carbonate's.", "The onsets rest on HSE06's gap, which is too narrow in such crystals, and leave out excitons, which lower a real edge and so take back much of that error, or reverse it. In our two tests, that gap lay 0.3 and 0.4 eV above the measured edge of absorption.", "Coordinates of k are in the reciprocal axes of the conventional cell.", "The remaining notes are on the crystal's structure and ground state.", "In a crystal of molecules, the gap in r²SCAN+rVV10 was typically 35 to 45% narrower than by G₀W₀ in our tests."], "structure": {"cell": {"a": 11.917, "b": 4.668, "c": 25.43, "beta": 94.68}, "sites": [["C", "8f", 0.1244, 0.2395, 0.3971], ["C", "8f", 0.1631, 0.2078, 0.3463], ["C", "8f", 0.1655, 0.0519, 0.4401], ["C", "8f", 0.2435, 0.0173, 0.8426], ["H", "8f", 0.0414, 0.0712, 0.7278], ["H", "8f", 0.0754, 0.2172, 0.4979], ["H", "8f", 0.0784, 0.5192, 0.3024], ["H", "8f", 0.1673, 0.0711, 0.0159], ["H", "8f", 0.1764, 0.3273, 0.27], ["O", "4e", 0, 0.8042, 0.25], ["O", "8f", 0.0066, 0.4829, 0.4486], ["O", "8f", 0.0188, 0.3736, 0.8685], ["N", "8f", 0.0463, 0.4597, 0.4054], ["N", "8f", 0.1316, 0.0678, 0.4885], ["N", "8f", 0.1348, 0.3558, 0.3032], ["N", "8f", 0.1389, 0.1674, 0.1775], ["N", "8f", 0.1506, 0.1273, 0.1272], ["N", "8f", 0.2026, 0.3826, 0.1974], ["N", "8f", 0.2246, 0.3262, 0.1144], ["N", "8f", 0.2419, 0.1547, 0.9341]], "relaxed_in": "r²SCAN+rVV10", "starting_structure": "a measured one from the Crystallography Open Database"}, "values": {"refractive_index_at_long_wavelengths": 1.93, "electronic_permittivity": 3.73, "refractive_index_at_589_nm": 2.03, "refractive_index_at_589_nm_by_polarisation": {"at 23° from a": 1.79, "along b": 1.94, "at 19° from c": 2.34}, "birefringence_at_long_wavelengths": 0.46, "birefringence_at_589_nm": 0.554, "abbe_number": 10, "onset_of_direct_absorption_at_1_per_μm_eV": 3.11, "onset_above_band_gap_eV": 0.03, "onset_of_direct_absorption_at_10_per_μm_eV": 3.34, "direct_absorption_at_589_nm_per_μm": 0, "efficiency_of_an_ideal_solar_cell_0.5_μm_thick_by_direct_absorption_percent": 3.3}, "ground_state": {"method": "r²SCAN+rVV10", "program": "dft", "energy_above_hull_meV_per_atom": 391, "magnetic_order": "none"}, "notes_on_the_results": {"notes": ["Every transition is moved up by 0.78 eV, which makes the least direct gap 3.11 eV, as in HSE06. The band gap in HSE06 is 3.08 eV, and without phonons nothing is absorbed between the two.", "The transition across r²SCAN+rVV10's least direct gap, at the zone-boundary point k = (0.5, 0.5, −0.5), is weak: its Kane energy 2|p|²/m is 0.26 eV, as a mean over polarisations. The first transition at that point whose mean Kane energy is 1 eV or more lies 1.84 eV higher.", "Some polarisation reaches 1 per μm at 3.11 eV, and at 3.25 eV all of them do, a spread of 0.13 eV. The first polarisation lies along c and the last along a, 85° apart.", "Up to 10 eV, the mean ε₂, smoothed by 0.1 eV, has 5 peaks, of which the lowest in energy and the most prominent are 2.5 at 3.4 eV, 2.8 at 4.0 eV, 7.6 at 5.3 eV and 2.4 at 7.0 eV.", "Sunlight (AM1.5G) offers 1.4 mA/cm² above the band gap of 3.08 eV, of which a film 500 nm thick on a mirror, with no reflection at its front, absorbs 1.3. With only the radiative loss of a perfect absorber with that gap, a film's efficiency would be 3.3%."]}, "run_times": {"this_property": ["HSE06 single point with band energies (78 atoms, 25 k-points, bands at 5 k-points): 60 s on 32 vCPUs (Intel Xeon).", "r²SCAN+rVV10 single point with independent-particle optics (78 atoms, 24 k-points, 12-point k-mesh for the optics, 330 bands, k·p interpolation between the k-points): 51 s on 16 vCPUs (Intel Xeon).", "r²SCAN+rVV10 single point with independent-particle optics (78 atoms, 24 k-points, 1 k-point for the optics, 99 empty bands): 54 s on 16 vCPUs (Intel Xeon).", "Together these used 60 vCPU-minutes."]}}